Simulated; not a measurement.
{"formula": "Mn2NiSb6", "space_group": "P-31m", "property": "electric field gradients and quadrupole couplings", "method": {"name": "r²SCAN", "program": "our DFT code", "known_error": "In our tests on 74 crystals, none a known magnet or with a U, 83 quadrupole couplings lay typically 10% from the measured ones, but small ones can be far off, and in four salts with nearly degenerate d orbitals Fe's Mössbauer splittings were mostly 1.6 to 3 times too large."}, "notes": ["The gradients are for atoms at rest. Vzz is the tensor's principal value of largest size. A coupling is the size of eQVzz/h, for the isotope's tabulated quadrupole moment Q (Stone, IAEA, INDC(NDS)-0833, 2021).", "Spin–orbit coupling is left out, which can move the gradients at and beside Sb. In our tests it moved some heavy elements' by next to nothing, and Bi's in Bi₂Se₃ by over half.", "The gradient at Ni is less sure than the known error says. In our repeats of gradients over 0.3 × 10²¹ V/m² that passed our other checks, our DFT code's and VASP's sizes differed by over a quarter at 17 of 48 sites of Ni and 12 of 44 of Ir, against 4% of all others.", "The gradients are those of the magnetic state, whose order, uneven filling of the orbitals or slight distortion can give a site a gradient or an asymmetry that the structure's symmetry forbids. Where it makes a site's atoms differ, the largest is given. An NQR line leaves out the hyperfine field of that order, which would split it.", "The remaining notes are on the crystal's structure and ground state.", "r²SCAN can give a metal moments that are too large, or that the real one lacks, and can choose the wrong order."], "caution": "Some of these results are doubtful; see the notes after them.", "values": {"sites": {"Mn": {"Vzz_1e21_V_per_m2": -1.98, "asymmetry": 0.0, "isotope": "55Mn", "quadrupole_coupling_size_MHz": 15.8, "highest_NQR_line_MHz": 4.73}, "Ni": {"Vzz_1e21_V_per_m2": -2.9, "asymmetry": 0.0, "isotope": "61Ni", "quadrupole_coupling_size_MHz": 11.4, "highest_NQR_line_MHz": 5.68}, "Sb": {"Vzz_1e21_V_per_m2": 15.9, "asymmetry": 0.31, "Vzz_axis": "at 79° to its shortest bond (to Ni)", "isotope": "121Sb", "quadrupole_coupling_size_MHz": 209, "highest_NQR_line_MHz": 61.5}}}, "structure": {"cell": {"a": 6.677, "c": 5.443}, "sites": [["Mn", "2c", "1/3", "2/3", 0], ["Ni", "1b", 0, 0, 0.5], ["Sb", "6k", 0.3516, 0, 0.2911]], "relaxed_in": "r²SCAN", "starting_structure": "a calculated one from the Alexandria database"}, "ground_state": {"method": "r²SCAN", "program": "our DFT code", "energy_above_hull_meV_per_atom": 144, "magnetic_order": "antiferromagnetic"}, "notes_on_the_results": {"notes": ["By Löwdin's projections, Sb's p orbital along the axis of Vzz holds 1.05 electrons, and the two across it 1.20 each on average. These counts move charge from anions to cations, so they compare only between sites with like neighbours, and to about 0.03 electron. In our tests an imbalance of under 0.2 electron followed the gradient poorly.", "At Mn and Ni, a coarser mesh of k-points may change the gradient by up to a quarter, or by 0.04 × 10²¹ V/m² where it is small."]}, "run_times": {"this_property": ["Our DFT code, r²SCAN single point with electric field gradients, 2 runs (18 atoms, spin-polarised): 27 s (320 k-points) and 45 s (600 k-points) on 16 vCPUs (AMD EPYC).", "Our DFT code, r²SCAN single point (18 atoms, 320 k-points, spin-polarised): 52 s on 16 vCPUs (Intel Xeon).", "Together these used 33 vCPU-minutes."]}}